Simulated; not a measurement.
{"formula": "Mn2TiS6", "space_group": "P-3m1", "property": "surface energy and band edges", "of": {"face": "(0 0 0 1)", "termination": "S, with Mn at 1.30 Å, S at 2.59 Å and S at 5.55 Å beneath it as cut"}, "method": {"name": "r²SCAN+rVV10 on a slab, with HSE06 for the band edges that are marked so", "program": "dft", "known_error": "Magnets with a gap are untested, and on ten faces of other crystals ionisation energies were on average 0.8 eV too low in r²SCAN and 0.4 eV off in HSE06, and up to 1.7 and 1.1 too low."}, "notes": ["The slab was started in the crystal's magnetic order, and no other was tried at the face.", "Layers, chains or molecules can stay where the learned potential left them, with forces under the limit, so the outer atoms' moves are unsure.", "The moments are sizes, for each element's outermost atoms, however deep those lie. Each is within a sphere whose radius is about 0.4 of its atom's shortest bond, so a change in that bond at the face changes the value by that alone.", "The cut breaks no bond between nearest neighbours.", "The slab's atoms weren't shaken in DFT, so any distortion that orders the orbitals at the face may have been missed. In our tests with a U on six faces whose ions have a choice of orbitals, shaking lowered two surface energies, by 12 and 23%.", "The slab is bare and stoichiometric. A learned potential (PET-OMat) chose its cut and starting positions, from which r²SCAN+rVV10 relaxed it, with its middle held. A reconstruction may have been missed.", "The remaining notes are on the crystal's structure and ground state.", "r²SCAN+rVV10 can choose the wrong magnetic order, or give one to a crystal that really has none."], "caution": "The crystal's structure or ground state is in some doubt; see the notes after the results.", "values": {"surface_energy_J_per_m2": 0.17, "cleavage_energy_meV_per_A2": 21.4, "ionisation_energy_eV": 5.95, "electron_affinity_eV": 5.79, "ionisation_energy_hse06_eV": 6.02, "electron_affinity_hse06_eV": 5.56, "gap_at_face_eV": 0.15, "tensile_surface_stress_averaged_over_directions_N_per_m": 0.1, "outer_atoms_move_out_from_slab_middle_A": {"S": 0.01}, "moment_within_spheres_of_topmost_atoms_μB": {"Mn": 3.03}, "their_moment_within_spheres_in_the_crystal_μB": {"Mn": 3.02}}, "structure": {"cell": {"a": 3.378, "c": 16.935}, "sites": [["Mn", "2c", 0, 0, 0.3349], ["Ti", "1a", 0, 0, 0], ["S", "2d", "1/3", "2/3", 0.0838], ["S", "2d", "1/3", "2/3", 0.4115], ["S", "2d", "1/3", "2/3", 0.7418]], "relaxed_in": "r²SCAN+rVV10", "starting_structure": "a calculated one, made by putting other elements into a structure from the Materials Project or the Crystallography Open Database and relaxing it with the learned potential PET-OMat", "slab": {"atoms": 18, "thickness_A": 33.9, "surface_cell": {"a": 3.38, "b": 3.38, "gamma": 120.0}}}, "ground_state": {"method": "r²SCAN+rVV10", "program": "dft", "energy_above_hull_meV_per_atom": 1, "magnetic_order": "ferromagnetic", "kind_of_order_is_decided_in_this_method": false}, "notes_on_the_results": {"notes": ["Another cut of this face gives 0.18 J/m², as the mean of its two sides.", "The remaining notes are on the crystal's structure and ground state.", "The crystal's relaxation moved far from the starting structure.", "The magnetic order is undecided, since the lowest states are too close to rank with confidence.", "Calculated moments can open a gap as narrow as this crystal's in one that is really a metal, as r²SCAN's do in TaSe₂, though a real gap may also be wider."]}, "run_times": {"this_property": ["The learned potential PET-OMat, first guess at the structure, which DFT may not use (9 atoms): 8 s on 4 vCPUs (AMD EPYC).", "The learned potential PET-OMat, screening and relaxations of candidate slabs (at most 96 atoms, 15 faces): 3.8 min on 16 vCPUs (AMD EPYC).", "r²SCAN+rVV10 single point, 3 runs (18 atoms, 81 k-points, spin-polarised, cell with vacuum): 12 to 14 s each on 16 vCPUs (AMD EPYC), summing to 39 s.", "r²SCAN+rVV10 single point, 2 runs (9 atoms, 25 k-points, spin-polarised, cell with vacuum): 8 to 10 s each on 4 vCPUs (AMD EPYC).", "r²SCAN+rVV10 single point, 3 runs (9 atoms, spin-polarised): from 6 s (162 k-points) to 23 s (81 k-points, cell with vacuum) on 4 vCPUs, summing to 39 s.", "r²SCAN+rVV10 relaxation in a fixed cell, 2 runs (9 atoms, 49 k-points, spin-polarised, cell with vacuum, 3 steps): 10 to 13 s each on 4 vCPUs.", "r²SCAN+rVV10 relaxation in a fixed cell, 2 runs (18 atoms, 49 k-points, spin-polarised, cell with vacuum, 2 steps): 11 to 12 s each on 16 vCPUs (AMD EPYC).", "r²SCAN+rVV10 single point with band energies, 2 runs (18 atoms, 81 k-points, bands at 19 k-points, spin-polarised, cell with vacuum): 14 to 20 s each on 16 vCPUs (AMD EPYC).", "r²SCAN+rVV10 single point with band energies, 2 runs (9 atoms, bands at 1 k-point, spin-polarised): 8 s (36 k-points) and 12 s (144 k-points) on 4 vCPUs (AMD EPYC).", "HSE06 single point with band energies, 2 runs (9 atoms, 36 k-points, bands at 4 k-points, spin-polarised): 18 to 19 s each on 16 vCPUs (AMD EPYC).", "PBEsol+U single point, 6 runs (9 atoms, 25 k-points, spin-polarised): 5 to 7 s each on 4 vCPUs (AMD EPYC), summing to 39 s.", "PBEsol+U search for the lowest filling of the orbitals (9 atoms, 25 k-points, spin-polarised, light settings): 38 s on 4 vCPUs (AMD EPYC).", "HSE06 single point with band energies (9 atoms, 36 k-points, bands at 3 k-points, spin-polarised): 17 s on 16 vCPUs (AMD EPYC).", "HSE06 single point, 2 runs (9 atoms, 25 k-points, spin-polarised, cell with vacuum): 22 to 25 s each on 16 vCPUs (AMD EPYC).", "Together these used 2.1 vCPU-hours.", "These runs were for 2 cuts of its faces together."]}}